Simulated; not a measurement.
{"formula": "SrAgZn2In", "space_group": "Imm2", "property": "relaxed structure and formation energy", "method": {"name": "r²SCAN", "program": "dft", "known_error": "On alloys and other crystals with few anions or none in our tests, it missed measured formation enthalpies by 0.05 eV per atom and volumes by 1.5% on average. Its competing phases and elements may have used any of our builds. Put on one zero, their energies agreed within 0.13 meV per atom in nine of ten, but about one magnetic run in fifty ended in another state."}, "notes": ["A learned potential took the relaxation's first steps, and DFT finished it. No distortion of lower symmetry was looked for, except any that an order of spins or orbitals brings, so the crystal may be unstable against one.", "The hull is built from a list of measured and predicted phases of these elements, in the same method. Most of those were relaxed by a learned potential and then loosely by DFT, which in a few left the potential's cell as it was.", "In our tests the cohesive energies of 22 transition metals missed by 0.4 eV per atom on average, and a compound carries its elements' errors in proportion.", "The states at the Fermi level are averaged over about 0.1 eV.", "A label such as Zn1 counts that element's sites, in the structure's order.", "The formation energy is relative to fcc Sr (ferromagnetic in r²SCAN, unlike the real metal; the moments lower that metal by about 8 meV per Sr atom), fcc Ag, hcp Zn and tetragonal In.", "Our list of phases has no other structure of this formula, so none was compared."], "values": {"formation_energy_eV_per_atom": -0.276, "energy_above_hull_meV_per_atom": 71, "cohesive_energy_eV_per_atom": 2.28, "band_gap_eV": 0.0, "states_at_fermi_level_per_eV_per_atom": 0.49, "unenhanced_sommerfeld_coefficient_mJ_per_K2_per_mol_of_atoms": 1.14, "density_g_per_cm3": 6.46, "volume_Å3_per_atom": 22.68, "magnetic_order": "none", "dimensions_of_bonding": 3, "is_polar": true, "nearest_neighbours_Å": {"Ag–Zn": 2.61, "Zn–Zn": 2.67, "Zn–In": 2.7, "Sr–Ag": 3.38}, "neighbours": {"Sr": "4 Ag at 3.38 Å, 8 Zn (4 at 3.39, 2 at 3.57 and 2 at 3.74 Å) and 4 In (2 at 3.63 and 2 at 3.67 Å)", "Ag": "3 Zn (1 at 2.61 and 2 at 2.79 Å), 2 In at 2.76 Å and 4 Sr at 3.38 Å", "Zn1": "1 Ag at 2.61 Å, 2 Zn at 2.67 Å, 2 In at 2.70 Å and 4 Sr at 3.39 Å", "Zn2": "2 Zn at 2.67 Å, 2 Ag at 2.79 Å, 4 In at 3.12 Å and 4 Sr (2 at 3.57 and 2 at 3.74 Å) [distorted cuboctahedron]", "In": "6 Zn (2 at 2.70 and 4 at 3.12 Å), 2 Ag at 2.76 Å and 4 Sr (2 at 3.63 and 2 at 3.67 Å) [distorted cuboctahedron]"}, "lowest_mixture_of_other_formulas": [{"formula": "Sr4Zn51", "space_group": "R-3", "share_of_atoms": 0.349, "formation_energy_eV_per_atom": -0.219, "structure_is_from": "the Materials Project"}, {"formula": "Sr2Ag6Zn3", "space_group": "R-3c", "share_of_atoms": 0.279, "formation_energy_eV_per_atom": -0.226, "structure_is_by_analogy": true}, {"formula": "SrIn2", "space_group": "P6_3/mmc", "share_of_atoms": 0.229, "formation_energy_eV_per_atom": -0.621, "structure_is_from": "the Materials Project"}, {"formula": "SrAgIn", "space_group": "Imm2", "share_of_atoms": 0.143, "formation_energy_eV_per_atom": -0.459, "structure_is_from": "OQMD"}], "energy_above_that_mixture_meV_per_atom": 71}, "structure": {"cell": {"a": 4.431, "b": 4.397, "c": 11.639}, "sites": [["Sr", "2a", 0, 0, 0], ["Ag", "2a", 0, 0, 0.389], ["Zn", "2a", 0, 0, 0.6132], ["Zn", "2b", 0, 0.5, 0.2413], ["In", "2b", 0, 0.5, 0.7474]], "relaxed_in": "r²SCAN", "before_relaxation": {"source": "a calculated one from the Alexandria database", "space_group": "Imm2", "cell": {"a": 4.389, "b": 4.496, "c": 11.877}, "sites": [["Sr", "2a", 0, 0, 0], ["Ag", "2a", 0, 0, 0.3916], ["Zn", "2a", 0, 0, 0.6125], ["Zn", "2b", 0, 0.5, 0.2474], ["In", "2b", 0, 0.5, 0.7454]]}}, "notes_on_the_results": {"notes": ["No lower state came from starting with parallel spins."]}, "run_times": {"relaxation_and_ground_state": ["The learned potential PET-MAD, first guess at the structure, which DFT may not use (5 atoms): 10 s on 4 vCPUs (Intel Xeon).", "r²SCAN single point, 5 runs (5 atoms): from 9 s (256 k-points, light settings) to 21 s (864 k-points) on 4 vCPUs (AMD EPYC), summing to 68 s.", "r²SCAN relaxation (5 atoms, 432 k-points, 4 steps): 22 s on 4 vCPUs (AMD EPYC).", "r²SCAN single point with band energies (5 atoms, 392 k-points, bands at 306 k-points): 27 s on 4 vCPUs (AMD EPYC).", "Together these used 8.5 vCPU-minutes."]}}